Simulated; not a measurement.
{"formula": "RbPbVS4", "space_group": "P2_1/m", "property": "band gap", "method": {"name": "HSE06, without phonons or spin–orbit coupling, but for the values that name the coupling", "program": "dft", "known_error": "We have no test on such crystals, and in our tests on other compounds of early transition metals HSE06 was usually wider than the measured gap, mostly an edge of absorption, by 0.4 to 1.0 eV."}, "notes": ["HSE06's band edges were sought on its k-mesh, at points where the ground state's bands lie at or near their edges, and where its own levels pointed to a narrower gap. So a place that symmetry doesn't fix is usually taken from those bands, and is only rough.", "The change that spin–orbit coupling makes to the gap is from HSE06 made self-consistent with it.", "Coordinates of k are in the reciprocal axes of the conventional cell."], "values": {"band_gap_eV": 2.45, "gap_type": "indirect", "valence_top_at": "near k = (0.5, 0.32, 0)", "conduction_bottom_at": "zone-boundary point k = (0.5, 0, −0.5)", "least_direct_gap_eV": 2.5, "least_direct_gap_at": "zone-boundary point k = (0.5, 0, −0.5)", "band_gap_with_spin_orbit_eV": 2.36, "least_direct_gap_with_spin_orbit_eV": 2.42}, "structure": {"cell": {"a": 6.739, "b": 6.76, "c": 8.775, "beta": 107.63}, "sites": [["Rb", "2e", 0.2185, 0.25, 0.4297], ["Pb", "2e", 0.2506, 0.25, 0.9443], ["V", "2e", 0.6984, 0.25, 0.8128], ["S", "2e", 0.8915, 0.25, 0.6576], ["S", "2e", 0.8904, 0.25, 0.0574], ["S", "4f", 0.5046, 0.4988, 0.2261]], "relaxed_in": "r²SCAN+rVV10", "starting_structure": "a calculated one from the Alexandria database"}, "ground_state": {"method": "r²SCAN+rVV10", "program": "dft", "energy_above_hull_meV_per_atom": 0, "band_gap_eV": 1.77, "band_gap_with_spin_orbit_eV": 1.7, "magnetic_order": "none"}, "run_times": {"this_property": ["HSE06 single point with band energies, 2 runs (14 atoms): 12 s (12 k-points, bands at 2 k-points) and 17 s (24 k-points, bands at 6 k-points) on 16 vCPUs (Intel Xeon).", "HSE06+SOC single point with band energies (14 atoms, 12 k-points, bands at 2 k-points): 1.7 min on 16 vCPUs (Intel Xeon).", "Together these used 35 vCPU-minutes."]}}